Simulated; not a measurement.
{"formula": "Yb3Cu4Ge4", "space_group": "Immm", "property": "surface energy and work function", "of": {"face": "(1 2 1)", "termination": "Cu, with Ge at 0.19 Å beneath it as cut"}, "method": {"name": "r²SCAN on a slab", "program": "dft", "known_error": "In our r²SCAN tests on four faces of Fe and Ni, work functions were 0.25 to 1.0 eV too low, and Fe's mean surface energy matched measurement; other magnets' are untested."}, "notes": ["The slab was started in the crystal's magnetic order, and no other was tried at the face.", "Its f electrons can settle in other orbitals than the crystal's, which isn't checked directly. In our tests that moved a metal's surface energy by about 0.1 J/m², and made an oxide's far too high.", "The surface stress is rough: in our test on one face of a metal, it went from 0.8 to 1.9 N/m with the mesh and the thickness.", "The moments are sizes, for each element's outermost atoms, however deep those lie. Each is within a sphere whose radius is about 0.4 of its atom's shortest bond, so a change in that bond at the face changes the value by that alone.", "The cut breaks 13.4 Yb–Cu (2.99 to 3.37 Å), 10.7 Yb–Ge (2.94 to 3.02 Å), 8.0 Cu–Ge (2.53 to 2.59 Å), 2.7 Cu–Cu (2.50 Å) and 1.3 Ge–Ge (2.50 Å) bonds per nm², for the two new faces together.", "The slab is bare and stoichiometric. A learned potential (PET-OMat) chose its cut and starting positions, from which r²SCAN relaxed it. A reconstruction may have been missed, and no other thickness was tried.", "The values leave out spin–orbit coupling.", "The remaining notes are on the crystal's structure and ground state.", "r²SCAN binds trivalent Yb too weakly, by about 0.6 eV for each Yb atom beyond its usual error, and divalent YbCl₂ by 0.4, in our tests against measurement. It also puts Yb's filled 4f levels too high, which narrows the gap of a compound of divalent Yb or closes it."], "caution": "The crystal's structure or ground state is in some doubt; see the notes after the results.", "values": {"surface_energy_J_per_m2": 1.14, "work_function_eV": 3.87, "tensile_surface_stress_averaged_over_directions_N_per_m": 0.4, "outer_atoms_move_out_from_slab_middle_A": {"Cu": -0.35}, "moment_within_spheres_of_topmost_atoms_μB": {"Yb": 0.19}, "their_moment_within_spheres_in_the_crystal_μB": {"Yb": 0.3}}, "structure": {"cell": {"a": 4.177, "b": 6.644, "c": 13.774}, "sites": [["Yb", "2a", 0, 0, 0], ["Yb", "4j", 0.5, 0, 0.3707], ["Cu", "8l", 0, 0.3117, 0.3306], ["Ge", "4h", 0, 0.1881, 0.5], ["Ge", "4i", 0, 0, 0.2182]], "relaxed_in": "r²SCAN", "starting_structure": "a calculated one from the Materials Project", "slab": {"atoms": 55, "thickness_A": 12.8, "surface_cell": {"a": 7.93, "b": 9.88, "gamma": 107.3}}}, "ground_state": {"method": "r²SCAN", "program": "dft", "energy_above_hull_meV_per_atom": 6, "magnetic_order": "ferromagnetic", "kind_of_order_is_decided_in_this_method": false}, "notes_on_the_results": {"notes": ["The remaining notes are on the crystal's structure and ground state.", "The magnetic order is undecided, since the lowest states are too close to rank with confidence. DFT often gives a metal weak moments that the real one lacks, so this one's may not be real.", "Spin–orbit coupling takes the ground state's density of states at the Fermi level from 1.28 to 1.62 per eV per atom. So large a change may come from a sharp peak, and is then unreliable."]}, "run_times": {"this_property": ["The learned potential PET-OMat, first guess at the structure, which DFT may not use (11 atoms): 6 s on 4 vCPUs (AMD EPYC).", "The learned potential PET-OMat, screening and relaxations of candidate slabs, 3 runs (at most 96 atoms): from 39 s (1 face) to 4.9 min (13 faces) on 16 vCPUs, summing to 6.8 min.", "r²SCAN relaxation in a fixed cell, 2 runs (spin-polarised, cell with vacuum): 3.0 min (22 atoms, 54 k-points, 5 steps) and 4.2 min (55 atoms, 20 k-points, 6 steps) on 16 vCPUs.", "r²SCAN single point, 4 runs (spin-polarised): from 72 s (11 atoms, 1,092 k-points) to 9.3 min (55 atoms, 42 k-points, cell with vacuum) on 16 vCPUs, summing to 19 min.", "r²SCAN relaxation in a fixed cell, with its SCF unconverged, 3 runs (spin-polarised, cell with vacuum): from 52 min to 1.7 h (both of those: 55 atoms, 18 k-points) on 16 vCPUs (Intel Xeon), summing to 3.9 h.", "r²SCAN relaxation in a fixed cell, out of memory (55 atoms, 18 k-points, spin-polarised, cell with vacuum): 4 s on 32 vCPUs (Intel Xeon).", "r²SCAN relaxation in a fixed cell, unfinished (44 atoms, 25 k-points, spin-polarised, cell with vacuum): 5.0 h on 32 vCPUs (Intel Xeon).", "Together these used 231 vCPU-hours.", "These runs were for 4 cuts of its faces together."]}}